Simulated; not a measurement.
{"formula": "CrSe2", "space_group": "P6_3/mmc", "property": "magnetic ground state among collinear orders", "method": {"name": "r²SCAN+rVV10", "program": "dft", "known_error": "On insulators without a U in our tests, it told rightly whether a magnet has a net moment or is an antiferromagnet in 124 of 135, missed measured ordered moments by 0.4 μB on average, and gave an order to 9 of 22 that really have none. Its competing phases and elements may have used one too. Put on one zero, their energies agreed within 0.13 meV per atom in nine of ten, but about one magnetic run in fifty ended in another state."}, "notes": ["The moments are spins alone, and a site's is that within a sphere whose radius is about 0.4 of its atom's shortest bond.", "Without a U, the gap in r²SCAN+rVV10 of a compound with moments on an open d shell can be several times too narrow."], "caution": "Some of these results are doubtful; see the notes after them.", "structure": {"cell": {"a": 3.3, "c": 12.868}, "sites": [["Cr", "2c", "1/3", "2/3", 0.25], ["Se", "4f", "1/3", "2/3", 0.628]], "relaxed_in": "r²SCAN+rVV10", "starting_structure": "a guess, made by putting other elements into another crystal's structure, and relaxing or resizing it with learned potentials"}, "values": {"magnetic_order": "antiferromagnetic", "kind_of_order_is_decided_in_this_method": false, "net_moment_μB_per_formula_unit": 0.0, "site_moments_μB": {"Cr": [2.17, -2.17], "Se": [0.07, -0.07]}, "list_of_orders": [{"order": "the ground state's order (spins opposed in 2/3 of the Cr–Cr pairs at 3.39 Å, 1/3 at 5.88 Å and 1/3 at 6.52 Å)", "energy_meV_per_magnetic_atom": -73}, {"order": "spins opposed in 2/3 of the Cr–Cr pairs at 3.39 Å, 1/3 at 5.88 Å and half at 6.52 Å", "energy_meV_per_magnetic_atom": -71}, {"order": "spins opposed in 2/3 of the Cr–Cr pairs at 3.39 Å, 1/3 at 5.88 Å and 2/3 at 6.52 Å", "energy_meV_per_magnetic_atom": -69}, {"order": "spins opposed in 2/3 of the Cr–Cr pairs at 3.39 Å, 2/3 at 5.88 Å and 1/3 at 6.52 Å", "energy_meV_per_magnetic_atom": -51}, {"order": "parallel spins", "energy_meV_per_magnetic_atom": 0}]}, "ground_state": {"method": "r²SCAN+rVV10", "program": "dft", "energy_above_hull_meV_per_atom": 150}, "notes_on_the_results": {"notes": ["By their coarse meshes of k-points, the list's energies can be several meV off.", "Another structure of this formula, one from the Materials Project in space group P-3m1, lies 107 meV per atom below the crystal.", "The magnetic order is undecided, since the states that were compared may fill their orbitals differently. The values are for the one that ends lowest. Spins are opposed in 2/3 of the Cr–Cr pairs at 3.30 Å. The spins form (110) layers 1.7 Å apart, two up and two down.", "This is the lowest state found from 16 collinear starts. The list's distances and energies, per Cr, are from rougher runs with fewer k-points, on the structure relaxed from parallel spins. With the two compared states relaxed and with the full k-points, this state lies 116 meV per Cr below parallel spins. The list leaves out further states, from −46 up.", "This order drops a symmetry axis through the Cr ions, whose partly filled d level can then take a filling of its orbitals that parallel spins may have missed. So its difference from parallel spins may not be a coupling of the spins, and the order is in doubt.", "In its magnetic order, a distortion strains the crystal by up to 0.8% and shifts atoms by up to 0.05 Å, which is averaged out in the structure that is given."]}}